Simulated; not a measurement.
{"formula": "LaYZnIn", "space_group": "F-43m", "property": "Bader charges", "method": {"name": "r²SCAN, with Bader's analysis of the density", "program": "our DFT code", "known_error": "In our tests on over 100 crystals, our DFT code's and VASP's mean charges of an element differed by 0.01 e in the median, and by about 0.3 e at most, in perchlorates, where our DFT code's match a calculation with all the electrons."}, "notes": ["A Bader charge is not an oxidation state: in a salt it's usually smaller, and in an alloy it also counts how the atoms share the space.", "Our own script averages the atoms' charges, and gives any maximum of the density on a bond between two like atoms of a non-metal or metalloid to those atoms.", "Electrons between the atoms, as in an electride, count as an atom's unless the density has a maximum there."], "structure": {"cell": {"a": 7.562}, "sites": [["La", "4a", 0, 0, 0], ["Y", "4b", 0.5, 0.5, 0.5], ["Zn", "4c", 0.25, 0.25, 0.25], ["In", "4d", 0.75, 0.75, 0.75]], "relaxed_in": "r²SCAN", "starting_structure": "a calculated one from the Alexandria database"}, "values": {"mean_charges_e": {"La": 1.17, "Y": 1.47, "Zn": -1.03, "In": -1.6}, "mean_basin_volumes_Å3": {"La": 25.2, "Y": 19.1, "Zn": 27.6, "In": 36.1}}, "ground_state": {"method": "r²SCAN", "program": "our DFT code", "energy_above_hull_meV_per_atom": 57, "magnetic_order": "none"}, "run_times": {"this_property": ["Our DFT code, r²SCAN single point with Bader charges (4 atoms, 2,000 k-points): 23 s on 4 vCPUs (Intel Xeon)."]}}